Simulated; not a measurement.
{"formula": "La2AuSn2", "space_group": "C2/m", "property": "Bader charges", "method": {"name": "r²SCAN, with Bader's analysis of the density", "program": "our DFT code", "known_error": "In our tests on over 100 crystals, our DFT code's and VASP's mean charges of an element differed by 0.01 e in the median, and by about 0.3 e at most, in perchlorates, where our DFT code's match a calculation with all the electrons."}, "notes": ["Sites are numbered by element in the order of the structure's list, and are given only where an element's atoms differ by 0.05 e or more.", "A Bader charge is not an oxidation state: in a salt it's usually smaller, and in an alloy it also counts how the atoms share the space.", "Our own script averages the atoms' charges, and gives any maximum of the density on a bond between two like atoms of a non-metal or metalloid to those atoms.", "Electrons between the atoms, as in an electride, count as an atom's unless the density has a maximum there.", "The values leave out spin–orbit coupling.", "The remaining notes are on the crystal's structure and ground state.", "r²SCAN can give a metal moments that are too large, or that the real one lacks, and can choose the wrong order."], "caution": "The crystal's structure or ground state is in some doubt; see the notes after the results.", "structure": {"cell": {"a": 11.612, "b": 4.766, "c": 11.561, "beta": 117.91}, "sites": [["La", "4i", 0.0101, 0, 0.3299], ["La", "4i", 0.1858, 0, 0.1079], ["Au", "4i", 0.277, 0, 0.66], ["Sn", "4i", 0.3537, 0, 0.4425], ["Sn", "4i", 0.4756, 0, 0.1169]], "relaxed_in": "r²SCAN", "starting_structure": "a calculated one from the Alexandria database"}, "values": {"mean_charges_e": {"La": 1.39, "Au": -1.23, "Sn": -0.77}, "charges_of_unlike_sites_e": {"La1": 1.45, "La2": 1.32, "Sn1": -0.35, "Sn2": -1.19}, "mean_basin_volumes_Å3": {"La": 25.3, "Au": 28.2, "Sn": 31.2}}, "ground_state": {"method": "r²SCAN", "program": "our DFT code", "energy_above_hull_meV_per_atom": 36, "magnetic_order": "ferromagnetic", "kind_of_order_is_decided_in_this_method": false}, "notes_on_the_results": {"notes": ["The remaining notes are on the crystal's structure and ground state.", "The magnetic order is undecided, since the lowest states are too close to rank with confidence."]}, "run_times": {"this_property": ["Our DFT code, r²SCAN single point with Bader charges (10 atoms, 484 k-points, spin-polarised): 1.9 min on 16 vCPUs (AMD EPYC)."]}}